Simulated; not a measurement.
{"formula": "LaNpO4(OH)2", "space_group": "P-1", "property": "effective masses", "method": {"name": "r²SCAN without spin–orbit coupling or phonons, as the bare bands' conductivity masses, averaged over each edge's carriers at 300 K", "program": "The DFT code and BoltzTraP2 26.3.1"}, "notes": ["A carrier's mass is the harmonic mean over directions.", "The distance to the next band is the least at one k-point, among the states within 0.1 eV of the edge.", "Values are capped at 50 mₑ. A heavier mass is only rough, and the interpolation's noise can make it far too light.", "In reality an actinide's 5f bands are much changed by spin–orbit coupling and by correlation, which are left out, so the figures for any edge that is made of them are only a rough guide.", "Coordinates of k are in the reciprocal axes of the conventional cell.", "The remaining notes are on the crystal's structure and ground state.", "Where empty 5f levels set the gap, that in r²SCAN can be far narrower than a hybrid functional's, and we haven't tested it against measurement.", "With spin–orbit coupling a gap in r²SCAN is usually too narrow, so it needn't be nearer the real one than the gap without."], "caution": "Some of these results are doubtful; see the notes after them.", "structure": {"cell": {"a": 5.153, "b": 5.29, "c": 6.168, "alpha": 64.35, "beta": 68.65, "gamma": 63.91}, "sites": [["La", "1a", 0, 0, 0], ["Np", "1h", 0.5, 0.5, 0.5], ["O", "2i", 0.0779, 0.739, 0.7343], ["O", "2i", 0.2811, 0.5484, 0.2866], ["O", "2i", 0.4304, 0.1372, 0.7164], ["H", "2i", 0.0978, 0.2531, 0.2964]], "relaxed_in": "r²SCAN", "starting_structure": "a calculated one from the Alexandria database"}, "values": {"electron_mass_mₑ": "over 50", "electron_masses_by_direction_mₑ": {"at 4° from [1−10]": "over 50", "at 2° from [110]": "over 50", "normal to the ab plane": "over 50"}, "electron_density_of_states_mass_mₑ": "over 50", "conduction_bottom_at": "zone-boundary point k = (0.5, 0.5, 0.5)", "distance_to_the_next_conduction_band_eV": 0.63, "hole_mass_mₑ": 3.0, "hole_masses_by_direction_mₑ": {"at 10° from [01−1]": 1.6, "at 15° from [1−10]": 3.2, "at 5° from [111]": 16}, "hole_density_of_states_mass_mₑ": 4.8, "effective_density_of_valence_states_at_300_K_per_cm3": 2.6e+20, "valence_top_at": "Γ", "distance_to_the_next_valence_band_eV": 0.26}, "ground_state": {"method": "r²SCAN", "program": "dft", "energy_above_hull_meV_per_atom": 50, "magnetic_order": "none"}, "notes_on_the_results": {"notes": ["Electrons, whose edge lies at the zone-boundary point k = (0.5, 0.5, 0.5): 190 mₑ at 4° from [1−10], 210 at 2° from [110] and 8900 normal to the ab plane, with a harmonic mean of 290. Their density-of-states mass, with all bands and valleys, is 55 mₑ. At the edge's own wavevector, the next band lies 0.72 eV higher. Among the states within 0.1 eV of the edge, that vertical distance falls to about 0.63 eV.", "The gap of these bands, 1.45 eV, is well under HSE06's with spin–orbit coupling, 2.93, so their edges may be other states than the real ones, or have other shapes."], "on_the_method": {"known_error": "We have no test on bands as narrow as its electrons' and holes', whose masses depend strongly on the functional, and whose real carriers often hop as small polarons."}}, "run_times": {"this_property": ["r²SCAN single point with band energies, 4 runs (10 atoms, 80 k-points): from 10 s (bands at 320 k-points) to 12 s (bands at 301 k-points) on 16 vCPUs (Intel Xeon), summing to 45 s.", "BoltzTraP2, band interpolation and Boltzmann transport (10 atoms, 4 bands, 479 irreducible k-points): 5 s on 4 vCPUs (AMD EPYC).", "Together these used 12 vCPU-minutes."]}}